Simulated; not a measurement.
{"formula": "Ba2YAlSe5", "space_group": "P-1", "property": "point defect", "of": {"defect": "La on Ba's site", "site": ["Ba", "2i", 0.1308, 0.4759, 0.2893]}, "method": {"name": "HSE06 supercell at one k-point, with the atoms held where r²SCAN+rVV10 left them after a search in PBEsol, and corrected for its size", "program": "VASP 6.6.1, with our DFT code for the band gap and the permittivities, and pydefect 0.10.1 for the correction"}, "notes": ["Charges from +1 to −1 were calculated, in a supercell of 54 atoms whose images lie 10.6 Å apart. There, at one mean-value k-point, away from Γ, VASP relaxed twelve defect structures with PBEsol, and then, with r²SCAN+rVV10, the best at each charge that the defect held. A relaxation stops, often at its first step in the second functional, once it is predicted to gain under 4 meV more in the first or 8 meV in the second, and that gain is counted. One that runs out of steps may have up to 50 meV left. The size correction (after Kumagai and Oba) uses a static permittivity of 11.5 to 12.5 by axis. Of two sites it is on the one that is lowest at a charge of +1, by 0.22 eV in PBEsol. Its other charges were started only there, and on another site its levels may differ.", "Only the nearest neighbours are listed, so longer bonds may be left out.", "The remaining notes are on the crystal's structure and ground state.", "The gap in r²SCAN+rVV10 is typically 20 to 30% too narrow, by our tests."], "caution": "Some of these results are doubtful; see the notes after them.", "structure": {"cell": {"a": 7.293, "b": 8.683, "c": 9.424, "alpha": 103.57, "beta": 102.9, "gamma": 107.46}, "sites": [["Ba", "2i", 0.1308, 0.4759, 0.2893], ["Ba", "2i", 0.1627, 0.991, 0.2951], ["Y", "2i", 0.4977, 0.2295, 0.998], ["Al", "2i", 0.3044, 0.3717, 0.6899], ["Se", "2i", 0.008, 0.7582, 0.5057], ["Se", "2i", 0.2037, 0.9108, 0.9453], ["Se", "2i", 0.2117, 0.4076, 0.9252], ["Se", "2i", 0.4815, 0.6499, 0.6876], ["Se", "2i", 0.488, 0.1866, 0.6852]], "relaxed_in": "r²SCAN+rVV10", "starting_structure": "a guess, made by putting other elements into another crystal's structure, and relaxing or resizing it with learned potentials"}, "values": {"host_band_gap_eV": 2.53, "stable_charges": [1, 0], "transition_levels": [{"charges": "+1/0", "above_valence_band_eV": 2.48, "below_conduction_band_eV": 0.05, "kind": "shallow donor"}]}, "ground_state": {"method": "r²SCAN+rVV10", "program": "our DFT code", "energy_above_hull_meV_per_atom": 0, "magnetic_order": "none"}, "notes_on_the_results": {"notes": ["VASP then ran HSE06 on three of the defect's structures and on the perfect cell, with the atoms held. Those are the states that were stable in r²SCAN or might become so, with any other spin that lay lowest in PBEsol but that neither of the two could hold, and the hybrid hasn't tested any other charge. The valence-band top is the perfect cell's highest level, moved by r²SCAN's step from its k-point to the true top, and the gap of 2.5 eV is HSE06's by our DFT code.", "As the Fermi level rises through the gap, the defect's charge goes from +1 to 0. (+1/0) is shallow: no deeper state of its electron was found, and a hydrogen-like model with a calculated band mass of 0.53 free-electron masses binds it by roughly 0.05 eV. No negative state was found to be stable in the gap.", "Counting from the valence-band top, the study from r²SCAN+rVV10's energies, in the same gap, has (+1/0) shallow, about 0.05 eV from the conduction-band bottom by a hydrogen-like model.", "At a charge of +1, it has 8 Se at 3.04 to 3.76 Å and 2 Al at 3.71 to 3.85 Å, where Ba had 8 Se at 3.22 to 3.69 Å and 2 Al at 3.81 to 3.87 Å.", "Where La has a partly filled d or f shell, its levels are less sure, since its structures and spins come from semilocal functionals, and a hybrid too can misplace such a shell. At a charge of −1 the extra electrons spread widely from each of the search's usual starting structures that settled in PBEsol, whose conduction band lies too low. So four distorted starting structures were relaxed again at a k-point where that band lies 0.07 eV higher. None gave a settled structure with those electrons localised in the gap. A DX centre isn't ruled out.", "A shallow level's depth isn't the hybrid's own, since the model takes its mass and permittivity from the study in r²SCAN. HSE06 often makes so wide a gap too narrow, by a few tenths of an eV or, in the widest, by over 2 eV, so levels may lie further from one edge or both than is given, and one just inside the true gap may be missed."], "on_the_method": {"known_error": "Twenty donors' levels were 0.13 eV from measured ones on average, but the eight deeper than 0.1 eV were 0.3 off and the worst 1.2."}}, "run_times": {"this_property": ["Our DFT code, r²SCAN single point (18 atoms, 24 k-points): 19 s on 4 vCPUs (AMD EPYC).", "Our DFT code, r²SCAN single point (18 atoms, 80 k-points): 17 s on 16 vCPUs (AMD EPYC).", "Our DFT code, r²SCAN single point with band energies, 3 runs (18 atoms, 24 k-points): from 10 s (bands at 14 k-points) to 22 s (bands at 93 k-points) on 16 vCPUs (AMD EPYC), summing to 44 s.", "Our DFT code, HSE06 single point with band energies (18 atoms, 24 k-points, bands at 1 k-point): 3.9 min on 32 vCPUs (Intel Xeon).", "Our DFT code, r²SCAN single point with band energies (18 atoms, 36 k-points, bands at 4 k-points): 8 s on 16 vCPUs (AMD EPYC).", "Our DFT code, r²SCAN DFPT Γ-point phonons, permittivity and Born charges with their ground state (18 atoms, 36 k-points, further k-points of its own for the field's response): 94 s on 16 vCPUs (AMD EPYC).", "pydefect, finite-size charge corrections, 18 runs: 1 to 5 s each on 4 vCPUs (AMD EPYC), summing to 48 s.", "Its runs, timed or not, include those on the perfect crystal, and the semilocal search for the defect's structures."]}}